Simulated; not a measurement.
{"formula": "Ba3Sr4O7", "space_group": "Immm", "property": "infrared spectrum", "method": {"name": "r²SCAN, from the harmonic vibrations at Γ and the Born charges", "program": "dft", "known_error": "In our tests of r²SCAN on 200 measured infrared and Raman lines of 41 crystals, half of the frequencies were within 1.6% and nine in ten within 7%, soft ones worst, but no intensity was compared with a measurement."}, "notes": ["By symmetry, the optical modes are 6Ag + 6B2g + 6B3g, seen in Raman spectra alone; and 7B1u + 7B2u + 7B3u, seen in infrared spectra alone.", "Only a few kinds of bond are examined in naming a mode's motion, so it may also stretch others.", "The lines are at their harmonic, transverse frequencies. Stability away from Γ wasn't calculated. Intensities are areas, averaged over directions and for a mole of the formula as it's written. A relative one has the largest as 100, and is null where symmetry forbids the line. Brackets give the direction of the field that is absorbed. Only the main shares of the kinetic energy are given.", "The remaining notes are on the crystal's structure and ground state.", "The gap in r²SCAN is typically 20 to 30% too narrow, by our tests."], "values": {"infrared_active_lines": 21, "strongest_line_cm-1": 105, "its_intensity_km_per_mol": 1896, "total_intensity_km_per_mol": 9588, "highest_polar_longitudinal_frequency_cm-1": 451, "lines": [{"frequency_cm-1": 55, "symmetry": "B2g", "relative_intensity": null, "raman_active": true, "kinetic_energy": "Ba 75%, Sr 23%"}, {"frequency_cm-1": 57, "symmetry": "B3u (∥ a)", "relative_intensity": 0, "raman_active": false, "kinetic_energy": "Sr 49%, Ba 47%"}, {"frequency_cm-1": 63, "symmetry": "B3g", "relative_intensity": null, "raman_active": true, "kinetic_energy": "Ba 63%, Sr 32%"}, {"frequency_cm-1": 68, "symmetry": "B2u (∥ b)", "relative_intensity": 2, "raman_active": false, "kinetic_energy": "Sr 50%, Ba 42%"}, {"frequency_cm-1": 80, "symmetry": "B3u (∥ a)", "relative_intensity": 0, "raman_active": false, "kinetic_energy": "Ba 61%, Sr 37%"}, {"frequency_cm-1": 85, "symmetry": "B3u (∥ a)", "relative_intensity": 33, "raman_active": false, "kinetic_energy": "O 46%, Ba 34%, Sr 20%"}, {"frequency_cm-1": 88, "symmetry": "B2g", "relative_intensity": null, "raman_active": true, "kinetic_energy": "Sr 74%, Ba 18%"}, {"frequency_cm-1": 105, "symmetry": "Ag", "relative_intensity": null, "raman_active": true, "kinetic_energy": "Ba 87%"}, {"frequency_cm-1": 105, "symmetry": "B2u (∥ b)", "relative_intensity": 100, "raman_active": false, "kinetic_energy": "O 77%, Sr 19%", "motion": "stretches Sr–O"}, {"frequency_cm-1": 109, "symmetry": "B1u (∥ c)", "relative_intensity": 12, "raman_active": false, "kinetic_energy": "Ba 58%, Sr 28%"}, {"frequency_cm-1": 115, "symmetry": "B2g", "relative_intensity": null, "raman_active": true, "kinetic_energy": "Sr 94%"}, {"frequency_cm-1": 119, "symmetry": "B3g", "relative_intensity": null, "raman_active": true, "kinetic_energy": "Sr 74%, O 21%", "motion": "stretches Sr–O"}, {"frequency_cm-1": 119, "symmetry": "B2u (∥ b)", "relative_intensity": 1, "raman_active": false, "kinetic_energy": "Ba 58%, Sr 41%"}, {"frequency_cm-1": 119, "symmetry": "B3u (∥ a)", "relative_intensity": 46, "raman_active": false, "kinetic_energy": "O 48%, Sr 44%", "motion": "stretches Sr–O"}, {"frequency_cm-1": 121, "symmetry": "B1u (∥ c)", "relative_intensity": 13, "raman_active": false, "kinetic_energy": "Sr 53%, Ba 28%, O 19%"}, {"frequency_cm-1": 126, "symmetry": "B2u (∥ b)", "relative_intensity": 0, "raman_active": false, "kinetic_energy": "O 83%", "motion": "stretches Sr–O"}, {"frequency_cm-1": 135, "symmetry": "Ag", "relative_intensity": null, "raman_active": true, "kinetic_energy": "Sr 93%"}, {"frequency_cm-1": 137, "symmetry": "B3g", "relative_intensity": null, "raman_active": true, "kinetic_energy": "Sr 61%, O 31%", "motion": "stretches Sr–O"}, {"frequency_cm-1": 149, "symmetry": "B2g", "relative_intensity": null, "raman_active": true, "kinetic_energy": "O 91%", "motion": "stretches Sr–O"}, {"frequency_cm-1": 149, "symmetry": "B1u (∥ c)", "relative_intensity": 22, "raman_active": false, "kinetic_energy": "Ba 45%, Sr 39%, O 16%"}, {"frequency_cm-1": 154, "symmetry": "B1u (∥ c)", "relative_intensity": 76, "raman_active": false, "kinetic_energy": "O 53%, Sr 30%, Ba 17%", "motion": "stretches Sr–O"}, {"frequency_cm-1": 164, "symmetry": "B3u (∥ a)", "relative_intensity": 13, "raman_active": false, "kinetic_energy": "O 98%", "motion": "stretches Sr–O"}, {"frequency_cm-1": 168, "symmetry": "B2u (∥ b)", "relative_intensity": 16, "raman_active": false, "kinetic_energy": "Ba 40%, Sr 34%, O 26%"}, {"frequency_cm-1": 168, "symmetry": "B3g", "relative_intensity": null, "raman_active": true, "kinetic_energy": "O 56%, Ba 22%, Sr 21%"}, {"frequency_cm-1": 177, "symmetry": "Ag", "relative_intensity": null, "raman_active": true, "kinetic_energy": "Sr 90%"}, {"frequency_cm-1": 226, "symmetry": "B3u (∥ a)", "relative_intensity": 68, "raman_active": false, "kinetic_energy": "O 95%", "motion": "stretches Ba–O"}, {"frequency_cm-1": 240, "symmetry": "Ag", "relative_intensity": null, "raman_active": true, "kinetic_energy": "O 97%", "motion": "stretches Sr–O"}, {"frequency_cm-1": 249, "symmetry": "B1u (∥ c)", "relative_intensity": 45, "raman_active": false, "kinetic_energy": "O 97%", "motion": "stretches Ba–O"}, {"frequency_cm-1": 250, "symmetry": "B3g", "relative_intensity": null, "raman_active": true, "kinetic_energy": "O 93%", "motion": "stretches Sr–O and Ba–O"}, {"frequency_cm-1": 253, "symmetry": "B2g", "relative_intensity": null, "raman_active": true, "kinetic_energy": "O 98%", "motion": "stretches Ba–O"}, {"frequency_cm-1": 262, "symmetry": "B3u (∥ a)", "relative_intensity": 7, "raman_active": false, "kinetic_energy": "O 94%", "motion": "stretches Ba–O and Sr–O"}, {"frequency_cm-1": 263, "symmetry": "B2u (∥ b)", "relative_intensity": 7, "raman_active": false, "kinetic_energy": "O 97%", "motion": "stretches Ba–O"}, {"frequency_cm-1": 276, "symmetry": "B3g", "relative_intensity": null, "raman_active": true, "kinetic_energy": "O 94%", "motion": "stretches Ba–O"}, {"frequency_cm-1": 279, "symmetry": "B2u (∥ b)", "relative_intensity": 44, "raman_active": false, "kinetic_energy": "O 96%", "motion": "stretches Ba–O"}, {"frequency_cm-1": 282, "symmetry": "B2g", "relative_intensity": null, "raman_active": true, "kinetic_energy": "O 99%", "motion": "stretches Ba–O and Sr–O"}, {"frequency_cm-1": 337, "symmetry": "B1u (∥ c)", "relative_intensity": 0, "raman_active": false, "kinetic_energy": "O 98%", "motion": "stretches Sr–O"}, {"frequency_cm-1": 368, "symmetry": "Ag", "relative_intensity": null, "raman_active": true, "kinetic_energy": "O 98%", "motion": "stretches Ba–O and Sr–O"}, {"frequency_cm-1": 429, "symmetry": "Ag", "relative_intensity": null, "raman_active": true, "kinetic_energy": "O 92%", "motion": "stretches Ba–O"}, {"frequency_cm-1": 441, "symmetry": "B1u (∥ c)", "relative_intensity": 0, "raman_active": false, "kinetic_energy": "O 90%", "motion": "stretches Ba–O and Sr–O"}]}, "structure": {"cell": {"a": 3.763, "b": 5.336, "c": 26.466}, "sites": [["Ba", "2a", 0, 0, 0], ["Ba", "4i", 0, 0, 0.1451], ["Sr", "4i", 0, 0, 0.2852], ["Sr", "4i", 0, 0, 0.4282], ["O", "2d", 0.5, 0, 0.5], ["O", "4j", 0.5, 0, 0.0735], ["O", "4j", 0.5, 0, 0.2221], ["O", "4j", 0.5, 0, 0.3597]], "relaxed_in": "r²SCAN", "starting_structure": "a calculated one from the Materials Project"}, "ground_state": {"method": "r²SCAN", "program": "dft", "energy_above_hull_meV_per_atom": 36, "magnetic_order": "none"}, "notes_on_the_results": {"notes": ["The Born charges, as means over directions and each element's atoms, are 2.71 for Ba, 2.42 for Sr and −2.54 for O."]}, "run_times": {"this_property": ["r²SCAN DFPT Γ-point phonons, permittivity and Born charges with their ground state (14 atoms, 49 k-points, further k-points of its own for the field's response): 91 s on 4 vCPUs (Intel Xeon 6975P-C)."]}}